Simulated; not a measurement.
{"formula": "SrCr2As2", "space_group": "I4/mmm", "property": "magnetic ground state among collinear orders", "method": {"name": "r²SCAN", "program": "dft", "known_error": "On metals of V to Ni other than oxides and halides in our tests, it told rightly whether a magnet has a net moment or is an antiferromagnet in 82 of 96, made strong magnets' net moments 14% too large on average, and gave moments to 13 of 22 that have no magnetic order."}, "notes": ["The moments are spins alone, and a site's is that within a sphere whose radius is about 0.4 of its atom's shortest bond.", "r²SCAN can give a metal moments that are too large, or that the real one lacks, and can choose the wrong order.", "r²SCAN's large moments on Cr made several metals' volumes over 5% too large in our tests."], "caution": "Some of these results are doubtful; see the notes after them.", "values": {"magnetic_order": "antiferromagnetic", "kind_of_order_is_decided_in_this_method": true, "net_moment_μB_per_formula_unit": 0.0, "site_moments_μB": {"Cr": [3.13, -3.13]}, "list_of_orders": [{"order": "the ground state's order (spins opposed in all of the Cr–Cr pairs at 2.90 Å and none at 6.20 Å)", "energy_meV_per_magnetic_atom": -219}, {"order": "spins opposed in all of the Cr–Cr pairs at 2.90 Å and half at 6.20 Å", "energy_meV_per_magnetic_atom": -199}, {"order": "spins opposed in all of the Cr–Cr pairs at 2.90 Å and all at 6.20 Å", "energy_meV_per_magnetic_atom": -177}, {"order": "spins opposed in half of the Cr–Cr pairs at 2.90 Å and half at 6.20 Å", "energy_meV_per_magnetic_atom": -65}, {"order": "parallel spins", "energy_meV_per_magnetic_atom": 0}]}, "structure": {"cell": {"a": 4.092, "c": 12.479}, "sites": [["Sr", "2a", 0, 0, 0], ["Cr", "4d", 0, 0.5, 0.25], ["As", "4e", 0, 0, 0.3677]], "relaxed_in": "r²SCAN", "starting_structure": "a calculated one from the Materials Project"}, "measured": ["The measured magnetic order is antiferromagnetic, in a G-type pattern, at 12 K, by neutron diffraction, on a polycrystal (Das et al., arXiv:1705.04246, 2017).", "The measured ordered moment of its Cr atoms is 1.9 ± 0.1 μB, at 12 K, by neutron diffraction, on a polycrystal (Das et al., arXiv:1705.04246, 2017).", "A real order can be non-collinear, or repeat over a longer distance than any of the few arrangements that are calculated.", "An ordered moment that is measured by neutrons includes the orbital part, and in an antiferromagnet is lowered by zero-point fluctuations of the spins, while a calculated one is the spin within a sphere."], "ground_state": {"method": "r²SCAN", "program": "dft", "energy_above_hull_meV_per_atom": 0}, "notes_on_the_results": {"notes": ["By their coarse meshes of k-points, the list's energies can be several meV off.", "Spins are opposed in all of the Cr–Cr pairs at 2.89 Å and in none at 4.09 Å. The spins form alternating (100) layers, 2.0 Å apart.", "This is the lowest state found from 11 collinear starts. The list's distances and energies, per Cr, are from rougher runs with fewer k-points, on the structure relaxed from parallel spins. With the two compared states relaxed and with the full k-points, this state lies 246 meV per Cr below parallel spins. The list leaves out further states, from +16.1 up."]}}